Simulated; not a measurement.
{"formula": "C6H8AgN3O2", "space_group": "P2_1", "property": "relaxed structure and formation energy", "method": {"name": "r²SCAN+rVV10", "program": "dft", "known_error": "On molecular and organic crystals with hydrogen in our tests, none with a Hubbard U, it put 14 formation energies 0.1 eV per atom below their measured enthalpies, and made volumes 5% too small, on average. Its competing phases and elements may have used one too. Put on one zero, their energies agreed within 0.13 meV per atom in nine of ten, but about one magnetic run in fifty ended in another state."}, "notes": ["The hull is built from a list of measured and predicted phases of these elements, in the same method. Most of those were relaxed by a learned potential and then loosely by DFT, which in a few left the potential's cell as it was.", "In our tests the cohesive energies of 22 transition metals missed by 0.4 eV per atom on average, and a compound carries its elements' errors in proportion.", "The formation energy leaves out zero-point energy, which matters with so much hydrogen, and in our tests those of compounds rich in N–H bonds lay 0.06 to 0.19 eV per atom below their measured enthalpies.", "An organic compound can lie far above the hull and still keep, since its bonds change only over high barriers.", "The groups are judged by their atoms' distances, and leave out bonds to metals.", "A label such as C1 counts that element's sites, in the structure's order.", "The formation energy is relative to fcc Ag, graphite, O₂ molecules, N₂ molecules and H₂ molecules.", "Our list of phases has no other structure of this formula, so none was compared.", "r²SCAN+rVV10 puts Cu's and Ag's filled d levels too high, so such a compound's gap is typically 0.6 to 1.1 eV too narrow, and can close."], "structure": {"cell": {"a": 5.697, "b": 7.334, "c": 9.015, "beta": 104.24}, "sites": [["Ag", "2a", -0.009, 0.0005, 0.2884], ["C", "2a", 0.1663, 0.4404, 0.4079], ["C", "2a", 0.4421, 0.3498, 0.6074], ["C", "2a", 0.4075, 0.9657, 0.119], ["C", "2a", 0.4376, 0.906, 0.9613], ["C", "2a", 0.4614, 0.8011, 0.2286], ["C", "2a", 0.5347, 0.3298, 0.4814], ["O", "2a", 0.2519, 0.8697, 0.8593], ["O", "2a", 0.346, 0.395, 0.0518], ["N", "2a", 0.1635, 0.0396, 0.108], ["N", "2a", 0.211, 0.4205, 0.5586], ["N", "2a", 0.3583, 0.387, 0.3577], ["H", "2a", -0.0015, 0.4862, 0.3331], ["H", "2a", 0.0474, 0.9768, 0.0178], ["H", "2a", 0.1661, 0.1741, 0.0793], ["H", "2a", 0.3672, 0.387, 0.2433], ["H", "2a", 0.2967, 0.7196, 0.213], ["H", "2a", 0.2957, 0.7761, 0.5318], ["H", "2a", 0.4032, 0.215, 0.805], ["H", "2a", 0.4606, 0.5737, 0.839]], "relaxed_in": "r²SCAN+rVV10", "before_relaxation": {"source": "a measured one from the Crystallography Open Database", "space_group": "P2_1", "cell": {"a": 5.739, "b": 7.671, "c": 9.04, "beta": 104.73}, "sites": [["Ag", "2a", 0.0229, 0, 0.291], ["C", "2a", 0.1448, 0.4487, 0.4085], ["C", "2a", 0.4104, 0.3507, 0.6078], ["C", "2a", 0.4324, 0.9576, 0.117], ["C", "2a", 0.4597, 0.9011, 0.9586], ["C", "2a", 0.4933, 0.8026, 0.2281], ["C", "2a", 0.497, 0.3256, 0.4843], ["O", "2a", 0.2739, 0.8698, 0.8563], ["O", "2a", 0.3259, 0.3875, 0.0533], ["N", "2a", 0.1884, 0.0268, 0.107], ["N", "2a", 0.1883, 0.4302, 0.56], ["N", "2a", 0.3302, 0.3875, 0.3588], ["H", "2a", 0.0014, 0.4976, 0.3448], ["H", "2a", 0.0842, 0.9721, 0.021], ["H", "2a", 0.1954, 0.1484, 0.088], ["H", "2a", 0.3442, 0.387, 0.2561], ["H", "2a", 0.3493, 0.7371, 0.2192], ["H", "2a", 0.3524, 0.7741, 0.5156], ["H", "2a", 0.3907, 0.2326, 0.8016], ["H", "2a", 0.4543, 0.5479, 0.8459]]}}, "values": {"formation_energy_eV_per_atom": -0.272, "energy_above_hull_meV_per_atom": 181, "cohesive_energy_eV_per_atom": 4.68, "band_gap_eV": 4.2, "gap_is_direct": false, "least_direct_gap_eV": 4.22, "density_g_per_cm3": 2.38, "volume_Å3_per_atom": 9.13, "magnetic_order": "none", "covalent_groups_of_non_metals_per_formula_unit": {"C6H8N3O2": 1}, "dimensions_of_bonding": 1, "is_polar": true, "nearest_neighbours_Å": {"N–H": 1.02, "C–H": 1.08, "C–O": 1.25, "C–N": 1.33, "C–C": 1.37, "Ag–N": 2.09}, "neighbours": {"Ag": "2 N at 2.09 and 2.12 Å (169° apart)", "C1": "1 H at 1.08 Å and 2 N at 1.33 and 1.34 Å (N–C–N 110°)", "C2": "2 C at 1.37 and 1.49 Å and 1 N at 1.38 Å", "C3": "1 H at 1.09 Å, 1 N at 1.47 Å and 2 C at 1.54 Å", "C4": "2 O at 1.25 and 1.27 Å (126° apart) and 1 C at 1.54 Å", "C5": "2 H at 1.09 and 1.10 Å (107° apart) and 2 C at 1.49 and 1.54 Å (C–C–C 115°)", "C6": "1 H at 1.08 Å, 1 N at 1.37 Å and 1 C at 1.37 Å (N–C–C 107°)", "O1 and O2": "1 C at 1.25 to 1.27 Å", "N1": "2 H at 1.02 Å (106° apart), 1 C at 1.47 Å and 1 Ag at 2.12 Å (C–N–Ag 121°)", "N2": "2 C at 1.33 and 1.38 Å (107° apart) and 1 Ag at 2.09 Å", "N3": "1 H at 1.05 Å and 2 C at 1.34 and 1.37 Å (C–N–C 108°)", "H1, H5, H6, H7 and H8": "1 C at 1.08 to 1.10 Å", "H2": "1 N at 1.02 Å, facing 1 O at 2.26 Å (N–H···O 138°)", "H3": "1 N at 1.02 Å, facing 1 O at 1.96 Å (N–H···O 150°)", "H4": "1 N at 1.05 Å, facing 1 O at 1.70 Å (N–H···O 173°)"}, "lowest_mixture_of_other_formulas": [{"formula": "NH4CH2O2N", "space_group": "Ibam", "share_of_atoms": 0.55, "formation_energy_eV_per_atom": -0.731, "structure_is_from": "the Materials Project"}, {"formula": "C", "share_of_atoms": 0.237}, {"formula": "NH3", "space_group": "P2_13", "share_of_atoms": 0.1, "formation_energy_eV_per_atom": -0.365, "structure_is_from": "the Materials Project"}, {"formula": "C3H6N6", "space_group": "P2_1/c", "share_of_atoms": 0.062, "formation_energy_eV_per_atom": -0.23}, {"formula": "Ag", "share_of_atoms": 0.05}], "energy_above_that_mixture_meV_per_atom": 181}, "measured": ["Measured at 296 K: a = 5.739 Å, b = 7.671 Å, c = 9.040 Å and β = 104.73° (Nomiya et al., Inorganic Chemistry, 2000; COD 4321192). The relaxed volume is 5.2% smaller. In the measured cell, the relaxed fractional coordinates put every atom but H within 0.23 Å of its measured place, and every H within 0.39 Å. A measured place of H is often rough, above all where it was found with X-rays, which hardly see H and put it too near the atom that it is bonded to.", "Measured: volume 9.62 Å³/atom (296 K, diffraction)."], "notes_on_the_results": {"notes": ["DFT reaches this structure both by itself and after a learned potential has taken the relaxation's first steps. No distortion of lower symmetry was looked for, except any that an order of spins or orbitals brings, so the crystal may be unstable against one.", "Its volume ends 5% smaller than in the measured structure from which it began. The calculation leaves out thermal and zero-point expansion.", "The strongest bonds, judged by their lengths, form chains, and the shortest contact between those is O–H at 1.70 Å. Between atoms other than H it is O–N at 2.74 Å.", "The relaxed crystal is itself among the listed phases, and the Materials Project or the COD lists a sample in its space group.", "No moments survive from a start with parallel spins.", "The band gap is indirect, from the zone-boundary point k = (0, 0.5, 0) to Γ. The least direct gap lies at Γ. Here k is in the reciprocal axes of the conventional cell."]}, "run_times": {"relaxation_and_ground_state": ["The learned potential PET-MAD, first guess at the structure, which DFT may not use (40 atoms): 22 s on 4 vCPUs (AMD EPYC).", "r²SCAN+rVV10 single point, 2 runs (40 atoms, 24 k-points, spin-polarised): 14 to 17 s each on 16 vCPUs (AMD EPYC).", "r²SCAN+rVV10 relaxation, 4 runs (40 atoms): from 14 s (24 k-points, 6 steps) to 35 s (24 k-points, 16 steps) on 16 vCPUs (AMD EPYC), summing to 97 s.", "r²SCAN+rVV10 single point with band energies, 3 runs (40 atoms, 30 k-points): from 10 s (bands at 19 k-points) to 35 s (bands at 76 k-points) on 16 vCPUs (AMD EPYC), summing to 56 s.", "Together these used 51 vCPU-minutes."]}}